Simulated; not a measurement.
{"formula": "SiC", "crystal": "4H-SiC", "space_group": "P6_3mc", "property": "how much a point defect lowers the lattice thermal conductivity", "of": {"defect": "Na on Si's site", "site": "2a (0, 0, 0)", "charge": 0, "unpaired_electrons": 3, "guest's_distance_from_that_site_in_r²SCAN_Å": 0.05, "masses_amu": {"Na": 23.0, "Si": 28.1}, "1e20_per_cm3_as_percent_of_the_atoms": 0.1}, "series": ["Defects on Si's site in 4H-SiC, at a charge of 0, as scatterers of heat", "Na on Si's site in 4H-SiC, at each charge, as a scatterer of heat", "Na on Si's site in different crystals, at a charge of 0, as a scatterer of heat"], "method": {"programs": "VASP 6.6.1 for the forces, phono3py 4.13 for three-phonon scattering and the Boltzmann equation, FourPhonon 1.3 for four-phonon scattering, and our own scripts for the sum over the three lowest branches, isotope scattering (by Tamura's formula), relaxations, force constants and T-matrix", "steps": ["The defect's spin and starting structure were taken from a separate search of ours in VASP, among several structures.", "It was relaxed in r²SCAN in supercells of 72 and 256 sites, and from r²SCAN's structure in HSE06 and in PBEsol in 72, each at that method's own lattice constants, with its spin held. Since one k-point can distort a defect in the small supercell, r²SCAN relaxed it there with 3 symmetric ones, and the force that one alone then leaves was taken out of the other two methods' relaxations. Its distances and stretching constants are given for the large supercell in r²SCAN, and for the small one in the other two. ", "In each of those, force constants were calculated for the guest and its first neighbours, and for any far-moved or spin-bearing atoms and their neighbours, by moves of ±0.02 Å, with symmetry used for equivalent atoms. In r²SCAN's small supercell that was done for the nearest 18 atoms, out to about the second neighbours, and every method takes the outer ones' part from there. HSE06 and PBEsol take the change from the small supercell to the large one from r²SCAN. Further out, to about 8 Å, the change in the force constants comes from the defect's strain and the pure crystal's third-order constants.", "Each phonon's rate of scattering is the T-matrix's, which holds to all orders for one defect in an endless crystal (after Mingo and others, 2010). It's averaged over the defect's orientations, multiplied by the concentration, and added to the phonon's other rates. A rate that is given for a frequency is a weighted mean over the phonons within about 12% of it, each scaled to it as the fourth power (or within about 20% and as the square, for the pure crystal's). So near a sharp resonance it can be far from the rate at that very frequency. Mass and bonds interfere, so their separate parts don't add up to the whole. A resonance here is a frequency at which one scattering channel's phase shift rises through an odd multiple of π/2, where that channel scatters as strongly as it can. It may be sharp or very broad, and is counted only if the shift goes on by at least 0.1π before it falls back. The shifts are found with the crystal's spectrum smoothed over about 0.2% of its highest frequency, so a resonance that needs a sharper feature of that spectrum, such as a flat band's edge, isn't counted. In 200 tests on coarser grids of frequencies and wavevectors, 96% gave the same result within 3%. In the others the lowest resonance moved by up to 60%, or was found on only one grid.", "The pure crystal was relaxed in each method, at 0 K and with no thermal expansion. HSE06's was relaxed in r²SCAN with the hybrid's change in the forces and stress added, as found in a supercell of 72 atoms.", "Its harmonic force constants come from moving each atom by ±0.02 Å, in r²SCAN in a supercell of 256 atoms. HSE06's and PBEsol's are those, plus the method's own difference from r²SCAN in 72 atoms. Each supercell has one k-point, away from Γ, and a cutoff of 420 eV. The dipoles' long-range part has VASP's Born charges in PBEsol, and the electronic permittivity in r²SCAN from our DFT code. It's multiplied by 1.02 in HSE06 and 0.92 in PBEsol, as fitted to their distant force constants.", "Its third- and fourth-order constants were fitted to the forces in small, randomly shaken supercells, in r²SCAN and in PBEsol. HSE06 has no fit of its own. It takes r²SCAN's, with the third order multiplied by 1.03, the ratio of the two methods' cubic forces in one shaken supercell.", "The conductivity is the lattice's alone, with three-phonon, four-phonon and natural isotope scattering, and is a mean over directions unless one is named. Relaxation times were summed over a mesh of 3,703 wavevectors, except in the three lowest branches, which our own script summed over 6,000 distinct ones that crowd towards Γ. There the three- and four-phonon rates are interpolated, with the three-phonon ones near Γ calculated on meshes two and four times as fine. For longer waves than were calculated, both are taken to fall as the square of the frequency. What the full solution of the Boltzmann equation adds to the relaxation times' result was taken from a mesh of 1,125 wavevectors, and the tunnelling between branches was added."], "known_error": "This method missed our pass mark against measurements at 300 K. For 11 impurities that give few free carriers, r²SCAN's added thermal resistivity is typically off by a factor of 1.6, either way, where the mark was 1.5. The worst three are off by 2.5 to 3, and the conductivity itself typically by 22%. Of 21 pairs of their samples that differ clearly, 15 are in the right order. A twelfth impurity gave no result. The change in the force constants is cut off beyond the nearest atoms, in every method alike. Against r²SCAN's own forces for a frozen sound wave, on ten dopants, that put the bonds' part of the scattering off by about 10% in the middle of the acoustic band, and by a typical factor of 1.5 (2.7 at worst) at the lowest frequencies tested, either way. Against published calculations of 12 defects, r²SCAN's added resistivity is within 40% for nine. For three shallow dopants it's about two to four times smaller than theirs, which we haven't explained."}, "results": {"r²SCAN": {"mean_conductivity_at_300_K_W_per_m_K": {"pure": 412, "1e17 per cm³": 410, "1e18 per cm³": 394, "1e19 per cm³": 317, "1e20 per cm³": 166, "1e21 per cm³": 55.6}, "defects_per_cm3_that_lower_it_by": {"a tenth": 2.8e+18, "half": 5.5e+19}, "with_1e20_defects_per_cm3": {"fall_at_300_K_percent": 60, "added_thermal_resistivity_at_300_K_m_K_per_kW": 3.6, "conductivity_at_300_K_with_part_of_the_scattering_W_per_m_K": {"the change of mass alone": 401, "the change of the bonds alone": 162}, "other_conductivities_W_per_m_K": {"across c, at 300 K": {"pure": 438, "with_defects": 170}, "along c, at 300 K": {"pure": 360, "with_defects": 157}, "at 200 K": {"pure": 898, "with_defects": 266}, "at 400 K": {"pure": 260, "with_defects": 124}, "at 600 K": {"pure": 150, "with_defects": 86.0}, "with boundaries that limit free paths to 20 nm, at 300 K": {"pure": 32.1, "with_defects": 23.5}, "with boundaries that limit free paths to 100 nm, at 300 K": {"pure": 93.8, "with_defects": 48.0}, "with boundaries that limit free paths to 1000 nm, at 300 K": {"pure": 233, "with_defects": 83.5}}, "below_which_half_of_the_heat_is_carried_by_relaxation_times_at_300_K": {"frequency_THz": {"pure": 5.1}, "free_path_nm": {"pure": 700}}, "mean_scattering_rates_of_phonons_at_300_K_per_ns": {"2 THz": {"by_the_defects": 0.73, "by_their_mass_alone": 0.0023, "by_their_bonds_alone": 0.76, "in_the_pure_crystal": 1.9}, "3 THz": {"by_the_defects": 4.7, "by_their_mass_alone": 0.012, "by_their_bonds_alone": 5.4, "in_the_pure_crystal": 6.6}, "4 THz": {"by_the_defects": 30, "by_their_mass_alone": 0.04, "by_their_bonds_alone": 52, "in_the_pure_crystal": 6.6}, "6 THz": {"by_the_defects": 220, "by_their_mass_alone": 0.23, "by_their_bonds_alone": 130, "in_the_pure_crystal": 22}, "8 THz": {"by_the_defects": 120, "by_their_mass_alone": 1.3, "by_their_bonds_alone": 110, "in_the_pure_crystal": 30}, "12 THz": {"by_the_defects": 110, "by_their_mass_alone": 7.7, "by_their_bonds_alone": 120, "in_the_pure_crystal": 100}}}, "lowest_resonance": {"frequency_THz": 5.0}, "the_guest's_neighbours": [{"to": "3 C", "distance_Å": 2.19, "stretching_constant_eV_per_Å2": 5.4}, {"to": "1 C", "distance_Å": 2.23, "stretching_constant_eV_per_Å2": 4.8}], "Si's_neighbours_in_the_pure_crystal": [{"to": "4 C", "distance_Å": 1.88, "stretching_constant_eV_per_Å2": 10.2}], "principal_stiffnesses_against_moving_that_atom_alone_eV_per_Å2": {"Na": [7.0, 8.4, 8.5], "Si in the pure crystal": [25.7, 26.7, 26.7]}}, "HSE06": {"mean_conductivity_at_300_K_W_per_m_K": {"pure": 454, "1e17 per cm³": 451, "1e18 per cm³": 429, "1e19 per cm³": 337, "1e20 per cm³": 171, "1e21 per cm³": 56.2}, "defects_per_cm3_that_lower_it_by": {"a tenth": 2.2e+18, "half": 4.7e+19}, "with_1e20_defects_per_cm3": {"fall_at_300_K_percent": 62, "added_thermal_resistivity_at_300_K_m_K_per_kW": 3.6, "conductivity_at_300_K_with_part_of_the_scattering_W_per_m_K": {"the change of mass alone": 441, "the change of the bonds alone": 168}, "other_conductivities_W_per_m_K": {"across c, at 300 K": {"pure": 482, "with_defects": 176}, "along c, at 300 K": {"pure": 396, "with_defects": 162}, "at 200 K": {"pure": 973, "with_defects": 268}, "at 400 K": {"pure": 287, "with_defects": 129}, "at 600 K": {"pure": 165, "with_defects": 90.4}, "with boundaries that limit free paths to 20 nm, at 300 K": {"pure": 33.0, "with_defects": 24.1}, "with boundaries that limit free paths to 100 nm, at 300 K": {"pure": 98.2, "with_defects": 49.2}, "with boundaries that limit free paths to 1000 nm, at 300 K": {"pure": 251, "with_defects": 85.2}}, "below_which_half_of_the_heat_is_carried_by_relaxation_times_at_300_K": {"frequency_THz": {"pure": 5.1}, "free_path_nm": {"pure": 820}}, "mean_scattering_rates_of_phonons_at_300_K_per_ns": {"2 THz": {"by_the_defects": 0.78, "by_their_mass_alone": 0.0023, "by_their_bonds_alone": 0.81, "in_the_pure_crystal": 1.8}, "3 THz": {"by_the_defects": 5.2, "by_their_mass_alone": 0.012, "by_their_bonds_alone": 5.9, "in_the_pure_crystal": 6.0}, "4 THz": {"by_the_defects": 35, "by_their_mass_alone": 0.04, "by_their_bonds_alone": 63, "in_the_pure_crystal": 5.9}, "6 THz": {"by_the_defects": 190, "by_their_mass_alone": 0.23, "by_their_bonds_alone": 110, "in_the_pure_crystal": 20}, "8 THz": {"by_the_defects": 120, "by_their_mass_alone": 1.3, "by_their_bonds_alone": 110, "in_the_pure_crystal": 30}, "12 THz": {"by_the_defects": 110, "by_their_mass_alone": 7.4, "by_their_bonds_alone": 120, "in_the_pure_crystal": 91}}}, "lowest_resonance": {"frequency_THz": 5.0}, "the_guest's_neighbours": [{"to": "3 C", "distance_Å": 2.18, "stretching_constant_eV_per_Å2": 5.7}, {"to": "1 C", "distance_Å": 2.21, "stretching_constant_eV_per_Å2": 4.9}], "Si's_neighbours_in_the_pure_crystal": [{"to": "4 C", "distance_Å": 1.88, "stretching_constant_eV_per_Å2": 10.7}], "principal_stiffnesses_against_moving_that_atom_alone_eV_per_Å2": {"Na": [7.0, 8.3, 8.4], "Si in the pure crystal": [26.3, 27.4, 27.4]}}, "PBEsol": {"mean_conductivity_at_300_K_W_per_m_K": {"pure": 415, "1e17 per cm³": 412, "1e18 per cm³": 393, "1e19 per cm³": 308, "1e20 per cm³": 158, "1e21 per cm³": 53.6}, "defects_per_cm3_that_lower_it_by": {"a tenth": 2.2e+18, "half": 4.8e+19}, "with_1e20_defects_per_cm3": {"fall_at_300_K_percent": 62, "added_thermal_resistivity_at_300_K_m_K_per_kW": 3.9, "conductivity_at_300_K_with_part_of_the_scattering_W_per_m_K": {"the change of mass alone": 404, "the change of the bonds alone": 155}, "other_conductivities_W_per_m_K": {"across c, at 300 K": {"pure": 440, "with_defects": 162}, "along c, at 300 K": {"pure": 363, "with_defects": 150}, "at 200 K": {"pure": 888, "with_defects": 251}, "at 400 K": {"pure": 262, "with_defects": 119}, "at 600 K": {"pure": 151, "with_defects": 82.7}, "with boundaries that limit free paths to 20 nm, at 300 K": {"pure": 31.6, "with_defects": 22.8}, "with boundaries that limit free paths to 100 nm, at 300 K": {"pure": 92.0, "with_defects": 46.0}, "with boundaries that limit free paths to 1000 nm, at 300 K": {"pure": 230, "with_defects": 79.8}}, "below_which_half_of_the_heat_is_carried_by_relaxation_times_at_300_K": {"frequency_THz": {"pure": 4.9}, "free_path_nm": {"pure": 850}}, "mean_scattering_rates_of_phonons_at_300_K_per_ns": {"2 THz": {"by_the_defects": 0.85, "by_their_mass_alone": 0.0027, "by_their_bonds_alone": 0.88, "in_the_pure_crystal": 2.2}, "3 THz": {"by_the_defects": 5.6, "by_their_mass_alone": 0.014, "by_their_bonds_alone": 6.5, "in_the_pure_crystal": 6.0}, "4 THz": {"by_the_defects": 41, "by_their_mass_alone": 0.046, "by_their_bonds_alone": 84, "in_the_pure_crystal": 5.8}, "6 THz": {"by_the_defects": 140, "by_their_mass_alone": 0.28, "by_their_bonds_alone": 94, "in_the_pure_crystal": 23}, "8 THz": {"by_the_defects": 130, "by_their_mass_alone": 1.7, "by_their_bonds_alone": 130, "in_the_pure_crystal": 35}, "12 THz": {"by_the_defects": 130, "by_their_mass_alone": 7.5, "by_their_bonds_alone": 130, "in_the_pure_crystal": 100}}}, "lowest_resonance": {"frequency_THz": 4.9}, "the_guest's_neighbours": [{"to": "3 C", "distance_Å": 2.19, "stretching_constant_eV_per_Å2": 5.2}, {"to": "1 C", "distance_Å": 2.23, "stretching_constant_eV_per_Å2": 4.5}], "Si's_neighbours_in_the_pure_crystal": [{"to": "4 C", "distance_Å": 1.89, "stretching_constant_eV_per_Å2": 10.3}], "principal_stiffnesses_against_moving_that_atom_alone_eV_per_Å2": {"Na": [6.6, 7.8, 7.9], "Si in the pure crystal": [24.6, 25.6, 25.6]}}}, "agreement": "At 300 K, 1e20 of these defects per cm³ lower the mean conductivity by 60% in r²SCAN, 62% in HSE06 and 62% in PBEsol. So the methods agree closely on the added resistivity, whose largest value is 1.08 times the smallest. Beside that of the Si that it replaces, the guest's mean stiffness is 70% lower in r²SCAN, 71% lower in HSE06 and 70% lower in PBEsol. In every method the change of the bonds alone scatters more than that of mass. The lowest resonance is at 5.0 THz in r²SCAN, 5.0 THz in HSE06 and 4.9 THz in PBEsol.", "structure": {"host": {"cell_in_Å": {"r²SCAN": {"a": 3.076, "c": 10.071}, "HSE06": {"a": 3.069, "c": 10.048}, "PBEsol": {"a": 3.079, "c": 10.08}}, "sites_in_r²SCAN": [["Si", "2a", 0.0, 0.0, 0.0], ["Si", "2b", 0.3333, 0.6667, 0.25], ["C", "2a", 0.0, 0.0, 0.1874], ["C", "2b", 0.3333, 0.6667, 0.4381]], "starting_structure": "a calculated one from the Alexandria database"}, "the_guest's_place_in_r²SCAN_as_fractions_of_the_cell": [0.995, 0.997, 0.995], "nearby_atoms_in_r²SCAN_in_Å_from_the_guest_with_x_along_a_and_y_in_the_plane_of_a_and_b": [["Na", 0.0, 0.0, 0.0], ["C", 1.81, 1.04, -0.67], ["C", -1.8, 1.05, -0.68], ["C", 0.01, -2.08, -0.68], ["C", 0.01, 0.01, 2.23], ["C", 0.01, 0.01, -3.06], ["Si", -1.56, 0.91, -2.5], ["Si", 0.01, -1.81, -2.5], ["Si", 1.58, 0.91, -2.49], ["Si", -3.1, 0.0, 0.06], ["Si", -1.55, -2.69, 0.06], ["Si", -1.54, 2.71, 0.05], ["Si", 1.57, -2.69, 0.05], ["Si", 3.12, 0.0, 0.06], ["Si", 1.56, 2.7, 0.06], ["Si", -1.54, -0.89, 2.6], ["Si", 0.01, 1.81, 2.6], ["Si", 1.57, -0.89, 2.6]]}, "notes": {"on all the methods": ["These values are for this defect alone, spread at random, with no clusters or precipitates. The higher concentrations may be far more than the crystal can dissolve.", "Scattering by the defect's spin, or by its hopping between equivalent distortions, is left out.", "Spin–orbit coupling is left out.", "In r²SCAN, the added resistivity at 1e20 per cm³ changes by 3.1% without the finest mesh of wavevectors, by relaxation times, and by 20% if the second neighbours' own force constants come from the strain alone. So the change in the bonds reaches far, and some of it probably lies beyond the atoms that were moved.", "In the small supercell, one k-point leaves a force of up to 0.16 eV/Å in r²SCAN on the structure that was relaxed with several. So the defect feels its periodic images strongly there, and the other methods' differences from r²SCAN are less sure.", "The pure crystal's own force constants and scattering rates were calculated once beforehand, in 392 core-hours, which the runs below leave out."]}, "run_times": ["r²SCAN relaxation in VASP, 4 runs (72 to 256 atoms): 393 to 6,064 s each on 32 vCPUs (AMD EPYC).", "r²SCAN relaxation in VASP (72 atoms): 405 s on 16 vCPUs (AMD EPYC).", "r²SCAN force constants in VASP, 3 runs (72 atoms): 663 to 1,842 s each on 16 vCPUs (AMD EPYC).", "the change in the force constants, and the supercell's stability, 4 runs: 2 to 3 s each on 4 vCPUs (AMD EPYC).", "r²SCAN force constants in VASP, 4 runs (256 atoms): 2,221 to 6,973 s each on 32 vCPUs (AMD EPYC, Intel Xeon).", "the T-matrix, and the Boltzmann equation in phono3py, 3 runs: 246 to 339 s each on 16 vCPUs (AMD EPYC, Intel Xeon).", "the scattering's phase shifts, for any resonances, 3 runs: 61 to 75 s each on 16 vCPUs (AMD EPYC, Intel Xeon).", "HSE06 relaxation in VASP (72 atoms): 406 s on 16 vCPUs (Intel Xeon).", "HSE06 single point, with the orbitals' phases, in VASP (72 atoms): 272 s on 16 vCPUs (Intel Xeon).", "HSE06 force constants in VASP, 2 runs (72 atoms): 1,505 to 2,152 s each on 16 vCPUs (AMD EPYC).", "PBEsol relaxation in VASP (72 atoms): 179 s on 16 vCPUs (Intel Xeon).", "PBEsol force constants in VASP (72 atoms): 797 s on 16 vCPUs (Intel Xeon)."]}